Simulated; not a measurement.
{"formula": "NbP2NCl12", "space_group": "C2/c", "property": "effective masses", "method": {"name": "r²SCAN+rVV10 without spin–orbit coupling or phonons, as the bare bands' conductivity masses, averaged over each edge's carriers at 300 K", "program": "The DFT code and BoltzTraP2 26.3.1"}, "notes": ["A carrier's mass is the harmonic mean over directions.", "The distance to the next band is the least at one k-point, among the states within 0.1 eV of the edge.", "A density-of-states mass gives the effective density of states at 300 K, and can lie under the conductivity mass where a band isn't parabolic.", "Values are capped at 50 mₑ. A heavier mass is only rough, and the interpolation's noise can make it far too light.", "Coordinates of k are in the reciprocal axes of the conventional cell.", "The remaining notes are on the crystal's structure and ground state.", "In a crystal of molecules, the gap in r²SCAN+rVV10 was typically 35 to 45% narrower than by G₀W₀ in our tests."], "caution": "Some of these results are doubtful; see the notes after them.", "structure": {"cell": {"a": 13.358, "b": 8.495, "c": 14.874, "beta": 104.5}, "sites": [["Nb", "4a", 0, 0, 0], ["P", "8f", 0.1135, 0.4219, 0.2712], ["N", "4e", 0, 0.363, 0.25], ["Cl", "8f", 0.0408, 0.2715, 0.5067], ["Cl", "8f", 0.0734, 0.0184, 0.1615], ["Cl", "8f", 0.1322, 0.3647, 0.826], ["Cl", "8f", 0.1631, 0.0612, 0.9723], ["Cl", "8f", 0.1679, 0.428, 0.1598], ["Cl", "8f", 0.2047, 0.2791, 0.358]], "relaxed_in": "r²SCAN+rVV10", "starting_structure": "a measured one from the Crystallography Open Database"}, "values": {"electron_mass_mₑ": 12, "electron_masses_by_direction_mₑ": {"at 20° from c": 6.9, "at 20° from the normal to the bc plane": 13, "along b": 26}, "electron_density_of_states_mass_mₑ": 8.1, "effective_density_of_conduction_states_at_300_K_per_cm3": 5.8e+20, "conduction_bottom_at": "Γ", "distance_to_the_next_conduction_band_eV": 0.0, "hole_mass_mₑ": 14, "hole_masses_by_direction_mₑ": {"at 7° from c": 5.9, "at 7° from the normal to the bc plane": 35, "along b": "over 50"}, "hole_density_of_states_mass_mₑ": 13, "effective_density_of_valence_states_at_300_K_per_cm3": 1.2e+21, "valence_top_at": "zone-boundary point k = (1, 0, 0)", "distance_to_the_next_valence_band_eV": 0.0}, "ground_state": {"method": "r²SCAN+rVV10", "program": "dft", "energy_above_hull_meV_per_atom": 0, "magnetic_order": "none"}, "notes_on_the_results": {"notes": ["Holes, whose edge lies at the zone-boundary point k = (1, 0, 0): 5.86 mₑ at 7° from c, 34.7 at 7° from the normal to the bc plane and 53 along b, with a harmonic mean of 13.7. Their density-of-states mass, with all bands and valleys, is 13.1 mₑ. At the edge's own wavevector, the next band lies 0.08 eV lower. Among the states within 0.1 eV of the edge, that vertical distance falls to zero.", "A check of the slopes at some points suggests that the interpolation makes the holes about 11% too heavy."], "on_the_method": {"known_error": "We have no test on crystals of molecules or on bands as narrow as its electrons' and holes', whose masses depend strongly on the functional, and whose real carriers often hop as small polarons."}}, "run_times": {"this_property": ["r²SCAN+rVV10 single point with band energies, 5 runs (32 atoms, 15 k-points): from 33 s (bands at 23 k-points) to 2.5 min (bands at 320 k-points) on 16 vCPUs (Intel Xeon), summing to 7.7 min.", "BoltzTraP2, band interpolation and Boltzmann transport (32 atoms, 17 bands, 296 irreducible k-points): 4 s on 4 vCPUs (AMD EPYC).", "Together these used 2.1 vCPU-hours."]}}